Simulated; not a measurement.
{"molecule": "TaMe", "what": "How methyltantalum ionises, takes up an electron and breaks into ions, in the gas", "formula": "CH3Ta", "ligands": {"Me": "methyl"}, "about": "Each species is calculated as one molecule in vacuum, in its lowest form found. Molecules are chosen to fill series, and some have never been made.", "series": ["The ions of MMe, in the gas", "The ions of TaX, in the gas", "The ions of TaMeₙ, in the gas", "The ions of TaMeClₙ, in the gas", "Ions by the loss of Me from MMe, in the gas", "Ions by the loss of X from TaX, in the gas", "Ions by the loss of Me from TaMeₙ, in the gas", "Ions by the loss of Me from TaMeClₙ, in the gas"], "method": {"program": "PySCF 2.15.1, with density fitting. Our own code converges most of its orbitals, by direct minimisation, moves the atoms, and does some of its sums in a faster order.", "structures": "Relaxed in ωB97X-D3(BJ) and def2-TZVP (def2-SVP on C and H past 12 atoms), with core potentials beyond Kr, and with diffuse s and p functions for an anion. Differences of its forces gave the harmonic vibrations. Hirshfeld's charges and spins rest on spherical, spin-restricted Hartree–Fock atoms in their ground configurations, with fractional fillings.", "search": "A neutral's shapes, conformers and spins were searched with the learned potential OrbMol-v2, and then with DFT. Each ion was relaxed in its likely spins, first in def2-SVP, from the neutral's structure, from forms that the potential proposed and, with up to 8 atoms, from stretched and bent ones. It's the lowest form that any start reached, even if its bonds changed. Other isomers weren't searched for, and may lie lower.", "energies": "Differences of single points on those structures, with all electrons and scalar relativity (X2C), in x2c-TZVPPall with diffuse s, p and d functions (on H, x2c-TZVPall with a diffuse s). Each electronic state is the lowest found in ωB97X-D3(BJ), and the other methods start from it. Open shells are unrestricted, and so is a singlet where that was found to lower it. The main method is ωB97M-V, whose VV10 term is added after convergence, and B2GP-PLYP is a double hybrid. Each species has the spin that is lowest in ωB97M-V, unless all three other functionals put another lower. PBE0, and r²SCAN more so, tend to spread a hole or an extra electron too widely, which makes such ions too stable. An anion counts only if it holds its electron, in ωB97M-V and at its own structure, since the energy of one that doesn't depends on the basis.", "CCSD(T)": "On BHandHLYP's determinant of the same state, in x2c-QZVPPall with diffuse s to f functions (on H, x2c-TZVPPall with diffuse s and p). The empty orbitals are cut to the natural ones with fillings over about 10⁻⁴, and MP2 adds the rest. The valence is correlated, with the outer core of groups 1 to 12 and the filled d shell of groups 13 and 14. It isn't extrapolated to a complete basis.", "shared_terms": "Every method's value includes the same spin–orbit shift, from two-component X2C with Boettger's screening, in a split-valence basis, with 30% exact and 70% non-collinear Slater exchange, whose spin part is scaled where a transition metal's spin would otherwise change. In tests that scaling itself lowered a state by up to 0.14 eV (2% of an ionisation energy), and which states had it isn't recorded. The shift can also miss much of a degenerate level's lowering, which matters most in small radicals of heavy metals. Adiabatic values and thresholds are for 0 K, with the same unscaled zero-point energies. Vertical ones have none. An affinity is positive where the anion lies below the neutral.", "neutrals_whose_search_was_refined_in_PBE0-D3(BJ)_in_dft": ["TaMe", "CH3"]}, "checks_against_measurements": ["On 24 measured vertical ionisation energies of transition metals' compounds (d⁰ and d¹⁰ halides and oxides, metallocenes and two carbonyls), ωB97M-V is off by a mean of 0.22 eV (2.3%), which passes the limit of 5% that was set beforehand, as do its trends. It had no case like this one, so this counts as unchecked.", "On 23 measured adiabatic ionisation energies of transition metals' compounds (small oxides, carbonyls, Cp compounds and three monofluorides), ωB97M-V is off by a mean of 0.22 eV (2.9%), which passes the limit of 5% that was set beforehand, as do its trends. It had no case like this one, so this counts as unchecked.", "On 36 measured adiabatic electron affinities of transition metals' compounds (mostly oxides and carbonyls, with only two halides), ωB97M-V is off by a mean of 0.20 eV (9.8%), which passes the limit of 12% that was set beforehand, as do its trends. It had no case like this one, so this counts as unchecked.", "On 14 measured vertical detachment energies (two thirds of them of metal halides' closed-shell anions), ωB97M-V is off by a mean of 0.13 eV (2.7%), but that is too few to judge. It gave no value for 1 more. Its mean signed error is -2.0%, and its largest is 0.22 eV. Its differences between related molecules are 17% off, and 5 of the 5 that are clearly not zero have the right sign. The other methods' mean errors are PBE0-D3(BJ) 11.1% on 14, r²SCAN-D4 15.0% on 14, B2GP-PLYP-D3(BJ) 5.4% on 14, CCSD(T) 1.2% on 14.", "On 16 measured thresholds of dissociative ionisation (of halomethanes, three hydrides and three carbonyls), ωB97M-V is off by a mean of 0.25 eV (2.1%), which passes the limit of 3% that was set beforehand, as do its trends. It had no case like this one, so this counts as unchecked.", "Vertical affinities and the other thresholds have no check of their own."], "check_of_the_search": "120 of these molecules, of up to 25 atoms, were drawn at random and calculated again from other starts, with twice the search. Of 63 main-group ones, 59 kept their ionisation energies and adiabatic affinity within 0.05 eV (about 0.5% of an ionisation energy), and in 1 a value changed by over 0.2 eV or only one search found the ion. Of 57 with a transition metal, 54 kept their ionisation energies and adiabatic affinity within 0.05 eV (about 0.5% of an ionisation energy), and in none a value changed by over 0.2 eV or only one search found the ion.", "check_in_a_second_code": "Psi4 1.11 repeated ωB97M-V's single points for 56 small molecules drawn at random, from its own first guess and with no search for the electronic state. Of 99 adiabatic ionisation energies and affinities, 88 agree within 0.02 eV (about 0.2% of an ionisation energy, or 1% of an affinity), and 9 differ by over 0.1 eV. In 8 of those Psi4's total energies are the higher, as they would be if it stopped in a higher state. The median difference is 0.3 meV. ", "doubts": ["One determinant may give only part of the spin–orbit lowering of the free Ta, so thresholds that produce it may be too high.", "One determinant may give only part of the spin–orbit lowering of the free Ta⁺, so thresholds that produce it may be too high.", "One determinant may give only part of the spin–orbit lowering of the free Ta⁻, so thresholds that produce it may be too high."], "ionisation": {"vertical_ionisation_energy": {"eV": {"ωB97M-V": 7.02, "PBE0-D3(BJ)": 6.71, "r²SCAN-D4": 6.61, "B2GP-PLYP-D3(BJ)": 6.89, "CCSD(T)": 7.0}, "agreement": "They agree on its sign, and span 0.41 eV (6% of ωB97M-V's).", "of_which_eV": {"spin–orbit": 0.2}}, "adiabatic_ionisation_energy": {"eV": {"ωB97M-V": 7.0, "PBE0-D3(BJ)": 6.69, "r²SCAN-D4": 6.58, "B2GP-PLYP-D3(BJ)": 6.88, "CCSD(T)": 6.99}, "agreement": "They agree on its sign, and span 0.42 eV (6% of ωB97M-V's).", "of_which_eV": {"zero-point": 0.01, "spin–orbit": 0.21}}, "the_ion's_relaxation_from_the_neutral's_structure_in_ωB97M-V_eV": -0.02, "the_orbital_that_is_emptied_in_ωB97M-V": {"percent_on": {"Ta 6s": 77, "Ta 5d": 18}, "rms_radius_Å": 1.9, "without_that_electron_it_is_a": "quartet"}}, "attachment": {"vertical_electron_affinity": {"eV": {"ωB97M-V": 0.4, "PBE0-D3(BJ)": 0.62, "r²SCAN-D4": 0.7, "B2GP-PLYP-D3(BJ)": 0.36, "CCSD(T)": 0.54}, "agreement": "They agree on its sign, and span 0.34 eV (85% of ωB97M-V's).", "of_which_eV": {"spin–orbit": -0.02}}, "adiabatic_electron_affinity": {"eV": {"ωB97M-V": 0.49, "PBE0-D3(BJ)": 0.68, "r²SCAN-D4": 0.75, "B2GP-PLYP-D3(BJ)": 0.44, "CCSD(T)": 0.63}, "agreement": "They agree on its sign, and span 0.31 eV (63% of ωB97M-V's).", "of_which_eV": {"zero-point": 0.02, "spin–orbit": 0.0}}, "anion's_vertical_detachment_energy": {"eV": {"ωB97M-V": 0.55, "PBE0-D3(BJ)": 0.76, "r²SCAN-D4": 0.83, "B2GP-PLYP-D3(BJ)": 0.51, "CCSD(T)": 0.68}, "agreement": "They agree on its sign, and span 0.32 eV (58% of ωB97M-V's).", "of_which_eV": {"spin–orbit": -0.03}}, "the_ion's_relaxation_from_the_neutral's_structure_in_ωB97M-V_eV": -0.05, "the_extra_electron's_orbital_in_the_relaxed_anion_in_ωB97M-V": {"percent_on": {"Ta 5d": 93, "beyond the free atoms' filled and partly filled shells": 5}, "rms_radius_Å": 1.6, "without_that_electron_it_is_a": "triplet"}}, "breaking": {"a_threshold_is": "The least energy that an electron has to bring, for two parts at rest in their lowest forms. An ion can appear later than that, since no barrier or rate of breaking is calculated, and attachment happens only at the molecule's resonances, which aren't calculated either. A negative threshold means that the step gives out energy. To break a bond into neutrals or an ion pair, an electron usually has to excite the molecule first, which can take several eV more than the energy given. Only the breaks that are listed were calculated, and another, such as one within a ligand or the loss of H2 or HX, may need less.", "breaks": [{"parts": [{"species": "Ta", "name": "tantalum atom", "spins": {"Ta": "quartet", "Ta⁺": "quintet", "Ta⁻": "quintet"}, "in_ωB97M-V_eV": {"adiabatic ionisation energy": 7.71, "adiabatic electron affinity": -0.22}}, {"species": "CH3", "name": "methyl radical", "spins": {"CH3": "doublet", "CH3⁺": "singlet", "CH3⁻": "singlet"}, "in_ωB97M-V_eV": {"adiabatic ionisation energy": 9.74, "adiabatic electron affinity": 0.05}}], "thresholds": [{"bond dissociation energy at 0 K": "TaMe → Ta + CH3", "eV": {"ωB97M-V": 2.47, "PBE0-D3(BJ)": 2.54, "r²SCAN-D4": 2.49, "B2GP-PLYP-D3(BJ)": 2.47, "CCSD(T)": 2.44}, "agreement": "They agree on its sign, and span 0.10 eV (4% of ωB97M-V's).", "of_which_eV": {"zero-point": -0.08, "spin–orbit": -0.14}}, {"dissociative ionisation": "e⁻ + TaMe → Ta⁺ + CH3 + 2 e⁻", "eV": {"ωB97M-V": 10.18, "PBE0-D3(BJ)": 9.93, "r²SCAN-D4": 9.74, "B2GP-PLYP-D3(BJ)": 10.09, "CCSD(T)": 10.08}, "agreement": "They agree on its sign, and span 0.44 eV (4% of ωB97M-V's).", "of_which_eV": {"zero-point": -0.08, "spin–orbit": 0.07}, "dissociation_energy_of_TaMe⁺_into_these_in_ωB97M-V_eV": 3.18}, {"dissociative ionisation": "e⁻ + TaMe → Ta + CH3⁺ + 2 e⁻", "eV": {"ωB97M-V": 12.21, "PBE0-D3(BJ)": 12.53, "r²SCAN-D4": 12.64, "B2GP-PLYP-D3(BJ)": 12.25, "CCSD(T)": 12.25}, "agreement": "They agree on its sign, and span 0.43 eV (4% of ωB97M-V's).", "of_which_eV": {"zero-point": -0.04, "spin–orbit": -0.14}, "dissociation_energy_of_TaMe⁺_into_these_in_ωB97M-V_eV": 5.21}, {"dissociative attachment": "e⁻ + TaMe → Ta⁻ + CH3", "eV": {"ωB97M-V": 2.69, "PBE0-D3(BJ)": 2.4, "r²SCAN-D4": 2.27, "B2GP-PLYP-D3(BJ)": 2.68, "CCSD(T)": 2.47}, "agreement": "They agree on its sign, and span 0.42 eV (16% of ωB97M-V's).", "of_which_eV": {"zero-point": -0.08, "spin–orbit": 0.17}, "dissociation_energy_of_TaMe⁻_into_these_in_ωB97M-V_eV": 3.18}, {"dissociative attachment": "e⁻ + TaMe → Ta + CH3⁻", "eV": {"ωB97M-V": 2.42, "PBE0-D3(BJ)": 2.61, "r²SCAN-D4": 2.62, "B2GP-PLYP-D3(BJ)": 2.52, "CCSD(T)": 2.39}, "agreement": "They agree on its sign, and span 0.23 eV (10% of ωB97M-V's).", "of_which_eV": {"zero-point": -0.11, "spin–orbit": -0.14}, "dissociation_energy_of_TaMe⁻_into_these_in_ωB97M-V_eV": 2.91}, {"ion pair": "e⁻ + TaMe → Ta⁺ + CH3⁻ + e⁻", "eV": {"ωB97M-V": 10.13, "PBE0-D3(BJ)": 10.01, "r²SCAN-D4": 9.87, "B2GP-PLYP-D3(BJ)": 10.14, "CCSD(T)": 10.03}, "agreement": "They agree on its sign, and span 0.27 eV (3% of ωB97M-V's).", "of_which_eV": {"zero-point": -0.11, "spin–orbit": 0.07}}]}], "notes": ["In ωB97M-V the lowest dissociative ionisation here is e⁻ + TaMe → Ta⁺ + CH3 + 2 e⁻, at 10.18 eV. It's the lowest in the other methods too.", "In ωB97M-V the lowest dissociative attachment here is e⁻ + TaMe → Ta + CH3⁻, at 2.42 eV. Another is lower in PBE0-D3(BJ) and r²SCAN-D4."]}, "structures": [{"species": "TaMe", "spin": "triplet", "⟨S²⟩_in_ωB97M-V": 2.02, "spins_relaxed": ["singlet", "triplet", "quintet"], "electronic_energies_of_other_low_spins_over_this_one_eV": {"singlet": {"ωB97M-V": 0.33, "PBE0-D3(BJ)": 0.24, "r²SCAN-D4": 0.03, "B2GP-PLYP-D3(BJ)": 0.32, "note": "This is a mixture of spins (⟨S²⟩ is 1.05 in ωB97M-V), so the pure singlet's gap may differ much. It's probably about twice as large."}, "quintet": {"ωB97M-V": 0.49, "PBE0-D3(BJ)": 0.07, "r²SCAN-D4": -0.01, "B2GP-PLYP-D3(BJ)": 0.44}}, "in_ωB97X-D3(BJ)": {"parts": [{"part": "Ta", "count": 1, "Hirshfeld_charge_e": 0.15, "Hirshfeld_spin": 1.95}, {"part": "Me", "count": 1, "distances_Å": {"Ta–C": 2.093}, "Hirshfeld_charge_e": -0.15, "Hirshfeld_spin": 0.05}], "zero_point_energy_eV": 0.897, "harmonic_wavenumbers_cm⁻¹": "387 388 534 1184 1411 1411 2989 3084 3084", "atoms_Å": "Ta 0.000 0.000 0.000; C 0.358 0.763 -1.916; H -0.482 1.400 -2.227; H 1.281 1.360 -1.914; H 0.467 -0.064 -2.633"}}, {"species": "TaMe⁺", "spin": "quartet", "⟨S²⟩_in_ωB97M-V": 3.75, "spins_relaxed": ["doublet", "quartet"], "electronic_energies_of_other_low_spins_over_this_one_eV": {"doublet": {"ωB97M-V": 0.21, "PBE0-D3(BJ)": 0.37, "r²SCAN-D4": 0.31, "B2GP-PLYP-D3(BJ)": 0.29, "note": "This is a mixture of spins (⟨S²⟩ is 1.40 in ωB97M-V), so the pure doublet's gap may differ much."}}, "starts_relaxed": {"by the learned potential": 14, "by DFT": 5}, "in_ωB97X-D3(BJ)": {"parts": [{"part": "Ta", "count": 1, "Hirshfeld_charge_e": 0.95, "Hirshfeld_spin": 2.94}, {"part": "Me", "count": 1, "distances_Å": {"Ta–C": 2.055}, "Hirshfeld_charge_e": 0.05, "Hirshfeld_spin": 0.07}], "zero_point_energy_eV": 0.904, "harmonic_wavenumbers_cm⁻¹": "415 417 571 1208 1381 1381 3002 3101 3105", "atoms_Å": "Ta 0.000 0.000 0.000; C 0.842 1.537 -1.073; H 1.903 1.314 -1.257; H 0.756 2.475 -0.508; H 0.318 1.638 -2.035"}}, {"species": "TaMe⁻", "spin": "quartet", "⟨S²⟩_in_ωB97M-V": 3.81, "spins_relaxed": ["doublet", "quartet", "sextet"], "electronic_energies_of_other_low_spins_over_this_one_eV": {"doublet": {"ωB97M-V": 0.54, "PBE0-D3(BJ)": 0.51, "r²SCAN-D4": 0.31, "B2GP-PLYP-D3(BJ)": 0.58, "note": "This is a mixture of spins (⟨S²⟩ is 1.73 in ωB97M-V), so the pure doublet's gap may differ much."}}, "starts_relaxed": {"by the learned potential": 24, "by DFT": 7}, "in_ωB97X-D3(BJ)": {"parts": [{"part": "Ta", "count": 1, "Hirshfeld_charge_e": -0.6, "Hirshfeld_spin": 2.92}, {"part": "Me", "count": 1, "distances_Å": {"Ta–C": 2.198}, "Hirshfeld_charge_e": -0.4, "Hirshfeld_spin": 0.08}], "zero_point_energy_eV": 0.874, "harmonic_wavenumbers_cm⁻¹": "351 378 447 1126 1417 1430 2926 3000 3024", "atoms_Å": "Ta 0.000 0.000 0.000; C 0.378 0.917 -1.962; H -0.455 1.540 -2.329; H 1.303 1.516 -2.003; H 0.499 0.081 -2.678"}}], "run_times": ["ωB97X-D3(BJ) relaxations of a neutral species, with its vibrations, and its single points in four functionals and with spin–orbit coupling, and its ions at that structure, its Hartree–Fock orbitals and its dipole in small fields, in PySCF, 3 runs (1 to 5 atoms): 35 to 1,003 s each on 4 vCPUs (AMD EPYC).", "CCSD(T) in a quadruple-zeta basis, in PySCF, 9 runs (1 to 5 atoms): 9 to 420 s each on 4 vCPUs (AMD EPYC).", "search over the ions' shapes, conformers and spins, with the learned potential OrbMol-v2, 2 runs (4 to 5 atoms): 16 to 24 s each on 4 vCPUs (AMD EPYC).", "ωB97X-D3(BJ) relaxations of a cation, with its vibrations, and its single points in four functionals and with spin–orbit coupling, in PySCF, 3 runs (1 to 5 atoms): 17 to 258 s each on 4 vCPUs (AMD EPYC).", "ωB97X-D3(BJ) relaxations of an anion, with its vibrations, and its single points in four functionals and with spin–orbit coupling, in PySCF, 3 runs (1 to 5 atoms): 29 to 770 s each on 4 vCPUs (AMD EPYC)."]}